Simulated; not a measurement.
{"formula": "Sr2AuZn2", "space_group": "C2/m", "property": "electric field gradients and quadrupole couplings", "method": {"name": "r²SCAN", "program": "dft", "known_error": "These runs use's own PAW data, which differ from the ground state's."}, "notes": ["The gradients are for atoms at rest. Vzz is the tensor's principal value of largest size. A coupling is the size of eQVzz/h, for the isotope's tabulated quadrupole moment Q (Stone, IAEA, INDC(NDS)-0833, 2021). A site's number counts its element's sites in the structure's order.", "Spin–orbit coupling is left out, which can move the gradients at and beside Au. In our tests it moved some heavy elements' by next to nothing, and Bi's in Bi₂Se₃ by over half."], "caution": "Some of these results are doubtful; see the notes after them.", "values": {"sites": {"Sr1": {"Vzz_1e21_V_per_m2": 2.57, "asymmetry": 0.47, "isotope": "87Sr", "quadrupole_coupling_size_MHz": 19.0, "highest_NQR_line_MHz": 3.1}, "Sr2": {"Vzz_1e21_V_per_m2": -2.93, "asymmetry": 0.52, "isotope": "87Sr", "quadrupole_coupling_size_MHz": 21.6, "highest_NQR_line_MHz": 3.53}, "Au": {"Vzz_1e21_V_per_m2": 23.7, "asymmetry": 0.16, "Vzz_axis": "at 89° to its shortest bond (to Zn)", "isotope": "197Au", "quadrupole_coupling_size_MHz": 314, "highest_NQR_line_MHz": 158}, "Zn1": {"Vzz_1e21_V_per_m2": 6.94, "asymmetry": 0.15, "isotope": "67Zn", "quadrupole_coupling_size_MHz": 20.5, "highest_NQR_line_MHz": 6.11}, "Zn2": {"Vzz_1e21_V_per_m2": -4.94, "asymmetry": 0.69, "isotope": "67Zn", "quadrupole_coupling_size_MHz": 14.6, "highest_NQR_line_MHz": 4.06}}}, "structure": {"cell": {"a": 11.597, "b": 4.492, "c": 11.85, "beta": 116.88}, "sites": [["Sr", "4i", 0.0947, 0, 0.389], ["Sr", "4i", 0.2984, 0, 0.8564], ["Au", "4i", 0.4248, 0, 0.1803], ["Zn", "4i", 0.0414, 0, 0.9169], ["Zn", "4i", 0.3911, 0, 0.3891]], "relaxed_in": "r²SCAN", "starting_structure": "a calculated one from the Alexandria database"}, "ground_state": {"method": "r²SCAN", "program": "dft", "energy_above_hull_meV_per_atom": 26, "magnetic_order": "none"}, "notes_on_the_results": {"notes": ["By Löwdin's projections in the DFT code, Au's d orbitals hold 9.72 electrons, and dxy + dx²−y² − (dxz + dyz)/2 − dz² is −0.01, with z along the axis of Vzz. These counts move charge from anions to cations, so they compare only between sites with like neighbours, and to about 0.03 electron. A positive imbalance makes Vzz more positive, but uneven p orbitals, which aren't counted, often outweigh it.", "The gradient at Au is less sure than the known error says. Those of linear gold(I) were 11 to 38% too small, and those of square-planar gold(III) up to 1.9 mm/s off, most of all where the measured one is near zero.", "At Sr1, Sr2, Zn1 and Zn2, a coarser mesh of k-points may change the gradient by up to a quarter, or by 0.04 × 10²¹ V/m² where it is small."]}, "run_times": {"this_property": ["r²SCAN single point with electric field gradients (10 atoms, 1,512 k-points): 68 s on 16 vCPUs (Intel Xeon).", "r²SCAN single point with electric field gradients on a coarser k-mesh as a check (10 atoms, 810 k-points): 3.1 min on 4 vCPUs (Intel Xeon).", "r²SCAN single point (10 atoms, 400 k-points): 24 s on 16 vCPUs (AMD EPYC).", "Together these used 37 vCPU-minutes."]}}